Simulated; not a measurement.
{"formula": "Nb3Sb2Te5", "space_group": "I-43m", "property": "Raman spectrum", "method": {"name": "harmonic modes at Γ, from force constants, Born charges and Raman tensors by perturbation theory in r²SCAN, with Placzek's formula for a powder's areas at 532 nm and 300 K, off resonance", "program": "The DFT code, with our own scripts for the modes, their symmetries and their areas", "known_error": "In our tests on 40 insulators, half of 110 measured Raman lines were met within 1.4%, and nine in ten within 7%; the line of largest area was the one that is measured strongest in 8 of 10 crystals (whose spectra we took from memory), and no efficiency was set against a measured one."}, "notes": ["Strongest means of largest area. Widths aren't calculated, and a narrow line may stand taller.", "Only a few kinds of bond are examined in naming a mode's motion, so it may also stretch others.", "Polar modes are given at their transverse frequencies, with only the Raman area that is scattered within about 15 cm⁻¹ of those. Their longitudinal and oblique waves scatter at other frequencies, and are left out of the lines, the total and the shares.", "Stability away from Γ wasn't calculated.", "The values leave out spin–orbit coupling."], "caution": "Some of these results are doubtful; see the notes after them.", "values": {"lines_allowed_by_symmetry": 16, "strongest_line_cm-1": 176, "strongest_line_percent_of_area": 30, "strongest_line_efficiency_1e-9_per_cm_per_sr": 7400, "total_efficiency_1e-9_per_cm_per_sr": 24000, "lines": [{"frequency_cm-1": 73, "symmetry": "A1", "area_percent_of_strongest": 80, "kinetic_energy_and_motion": "Sb 50%, Te 50%"}, {"frequency_cm-1": 111, "symmetry": "T2", "area_percent_of_strongest": 1, "kinetic_energy_and_motion": "Te 68%, Sb 23%"}, {"frequency_cm-1": 118, "symmetry": "T2", "area_percent_of_strongest": 21, "kinetic_energy_and_motion": "Te 73%, Sb 21%"}, {"frequency_cm-1": 119, "symmetry": "E", "area_percent_of_strongest": 65, "kinetic_energy_and_motion": "Te 52%, Sb 31%, Nb 16%"}, {"frequency_cm-1": 128, "symmetry": "E", "area_percent_of_strongest": 2, "kinetic_energy_and_motion": "Te 54%, Sb 46%"}, {"frequency_cm-1": 130, "symmetry": "T2", "area_percent_of_strongest": 2, "kinetic_energy_and_motion": "Te 74%, Nb 16%"}, {"frequency_cm-1": 147, "symmetry": "T2", "area_percent_of_strongest": 16, "kinetic_energy_and_motion": "Sb 58%, Te 36%"}, {"frequency_cm-1": 150, "symmetry": "T2", "area_percent_of_strongest": "<1", "kinetic_energy_and_motion": "Te 91%"}, {"frequency_cm-1": 154, "symmetry": "T2", "area_percent_of_strongest": 10, "kinetic_energy_and_motion": "Te 54%, Sb 45%"}, {"frequency_cm-1": 170, "symmetry": "E", "area_percent_of_strongest": 10, "kinetic_energy_and_motion": "Te 83%, Sb 16%; stretches Nb–Te"}, {"frequency_cm-1": 176, "symmetry": "A1", "area_percent_of_strongest": 100, "kinetic_energy_and_motion": "Te 50%, Sb 49%"}, {"frequency_cm-1": 199, "symmetry": "T2", "area_percent_of_strongest": 7, "kinetic_energy_and_motion": "Nb 77%, Te 20%; stretches Nb–Te"}, {"frequency_cm-1": 223, "symmetry": "T2", "area_percent_of_strongest": 6, "kinetic_energy_and_motion": "Nb 74%; stretches Nb–Te and Nb–Sb"}, {"frequency_cm-1": 229, "symmetry": "T2", "area_percent_of_strongest": 1, "kinetic_energy_and_motion": "Nb 85%; stretches Nb–Te"}, {"frequency_cm-1": 238, "symmetry": "E", "area_percent_of_strongest": 2, "kinetic_energy_and_motion": "Nb 83%; stretches Nb–Te"}, {"frequency_cm-1": 246, "symmetry": "A1", "area_percent_of_strongest": 6, "kinetic_energy_and_motion": "Nb 99%; stretches Nb–Te"}], "optical_modes_by_where_symmetry_allows_them": {"Raman": "3A1 + 4E", "Raman and infrared": "9T2", "neither Raman nor infrared": "A2 + 6T1"}, "mean_electronic_permittivity": 21.6}, "structure": {"cell": {"a": 9.892}, "sites": [["Nb", "12e", 0.3429, 0, 0], ["Sb", "8c", 0.1659, 0.1659, 0.1659], ["Te", "8c", 0.3368, 0.3368, 0.3368], ["Te", "12d", 0.25, 0.5, 0]], "relaxed_in": "r²SCAN", "starting_structure": "a calculated one from the Materials Project"}, "ground_state": {"method": "r²SCAN", "program": "dft", "energy_above_hull_meV_per_atom": 6, "magnetic_order": "none"}, "notes_on_the_results": {"notes": ["The line at 73 cm⁻¹ is 80% as strong as the strongest, so a small error could make them change places.", "In the vibration at 176 cm⁻¹, with the largest move of an atom taken as 0.1 Å, the first-order changes of length include −0.01 to +0.04 Å for Nb–Te (2.89 to 2.92 Å long, and changing most at 2.89), +0.04 Å for Nb–Sb (2.91 Å long) and −0.20 to +0.11 Å for Sb–Te (2.93 to 3.26 Å long, and changing most at 2.93).", "For the three strongest lines, the sites with at least 15% of the kinetic energy are: Te1 (50%) and Sb (49%) in the A1 line at 176 cm⁻¹; Sb (50%) and Te1 (50%) in the A1 line at 73 cm⁻¹; Sb (31%), Te2 (29%), Te1 (23%) and Nb (16%) in the E line at 119 cm⁻¹. An element's sites are numbered in the structure's order.", "With a least direct gap of only 1.24 eV in r²SCAN, the Raman strengths are rough, and in our test a gap of 1.2 eV gave ZnO the wrong strongest line. They grow fast as a gap narrows, so any error in the gap shows in them, and a laser of 2.33 eV that is near the real gap, or above it, gives other strengths, by resonance.", "The remaining notes are on the crystal's structure and ground state.", "Without spin–orbit coupling, a narrow gap in r²SCAN of a compound of Sb, Te, Hg or Tl can be too wide as well as too narrow."]}, "run_times": {"this_property": ["r²SCAN DFPT Γ-point phonons, permittivity and Born charges with their ground state (20 atoms, 4×4×4 k-mesh, further k-points of its own for the field's response): 3.5 min on 16 vCPUs (AMD EPYC).", "r²SCAN DFPT Raman tensors and χ⁽²⁾ with their ground state (20 atoms, 3×3×3 k-mesh, 5×5×5 k-mesh for the density and further k-points of its own for the field's response): 9.1 min on 16 vCPUs (Intel Xeon).", "Together these used 3.4 vCPU-hours."]}}